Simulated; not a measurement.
{"formula": "W(BO3)2", "space_group": "C2/m", "property": "relaxed structure and formation energy", "method": {"name": "r²SCAN+rVV10", "program": "dft", "known_error": "On layered crystals in our tests, it missed measured formation enthalpies by 0.08 eV per atom and volumes by 1.9% on average. Its competing phases and elements may have used any of our builds. Put on one zero, their energies agreed within 0.13 meV per atom in nine of ten, but about one magnetic run in fifty ended in another state."}, "notes": ["A learned potential took the relaxation's first steps, and DFT finished it. No distortion of lower symmetry was looked for, except any that an order of spins or orbitals brings, so the crystal may be unstable against one.", "The values with spin–orbit coupling rest on a further run, with no atom moved. All the others leave it out.", "The hull is built from a list of measured and predicted phases of these elements, in the same method. Most of those were relaxed by a learned potential and then loosely by DFT, which in a few left the potential's cell as it was.", "In our tests the cohesive energies of 22 transition metals missed by 0.4 eV per atom on average, and a compound carries its elements' errors in proportion.", "A label such as O1 counts that element's sites, in the structure's order.", "The formation energy is relative to bcc W, α-rhombohedral B and O₂ molecules.", "Our list of phases has no other structure of this formula, so none was compared.", "The gap in r²SCAN+rVV10 is typically 20 to 30% too narrow, by our tests."], "structure": {"cell": {"a": 8.718, "b": 5.022, "c": 4.888, "beta": 97.68}, "sites": [["W", "2a", 0, 0, 0], ["B", "4i", 0.3392, 0, 0.2285], ["O", "4i", 0.185, 0, 0.2549], ["O", "8j", 0.0847, 0.2653, 0.7897]], "relaxed_in": "r²SCAN+rVV10", "before_relaxation": {"source": "a calculated one from the Alexandria database", "space_group": "C2/m", "cell": {"a": 8.842, "b": 5.103, "c": 5.597, "beta": 94.63}, "sites": [["W", "2a", 0, 0, 0], ["B", "4i", 0.343, 0, 0.2017], ["O", "4i", 0.1877, 0, 0.2022], ["O", "8j", 0.0794, 0.267, 0.8]]}}, "values": {"formation_energy_eV_per_atom": -2.345, "energy_above_hull_meV_per_atom": 126, "cohesive_energy_eV_per_atom": 6.58, "band_gap_eV": 1.93, "gap_is_direct": true, "least_direct_gap_eV": 1.93, "density_g_per_cm3": 4.72, "volume_Å3_per_atom": 11.78, "magnetic_order": "none", "formation_energy_with_spin_orbit_eV_per_atom": -2.338, "band_gap_with_spin_orbit_eV": 1.88, "least_direct_gap_with_spin_orbit_eV": 1.88, "dimensions_of_bonding": 2, "is_polar": false, "nearest_neighbours_Å": {"B–O": 1.36, "W–O": 1.89}, "neighbours": {"W": "6 O (4 at 1.89 and 2 at 1.90 Å) [WO₆ octahedron]", "B": "3 O (2 at 1.36 and 1 at 1.37 Å)", "O1": "1 B at 1.37 Å and 1 W at 1.90 Å (B–O–W 134°)", "O2": "1 B at 1.36 Å and 1 W at 1.89 Å (B–O–W 151°)"}, "lowest_mixture_of_other_formulas": [{"formula": "B2O3", "space_group": "Cmc2_1", "share_of_atoms": 0.556, "formation_energy_eV_per_atom": -2.582, "structure_is_from": "the Materials Project"}, {"formula": "WO3", "space_group": "P-1", "share_of_atoms": 0.444, "formation_energy_eV_per_atom": -2.332, "structure_is_from": "the Materials Project"}], "energy_above_that_mixture_meV_per_atom": 126}, "notes_on_the_results": {"notes": ["Through its 6 O, W shares corners with 6 B. Through its 3 O, B shares corners with 3 W.", "The strongest bonds, judged by their lengths, form layers, and the shortest contact between those is O–O at 3.01 Å.", "No moments survive from a start with parallel spins.", "The band gap is direct, at Γ."]}, "run_times": {"relaxation_and_ground_state": ["The learned potential PET-MAD, first guess at the structure, which DFT may not use (9 atoms): 18 s on 4 vCPUs (AMD EPYC).", "r²SCAN+rVV10 single point, 2 runs (9 atoms): 10 s (60 k-points) and 17 s (90 k-points, spin-polarised) on 4 vCPUs (Intel Xeon).", "r²SCAN+rVV10 relaxation (9 atoms, 90 k-points, 10 steps): 16 s on 4 vCPUs (Intel Xeon).", "r²SCAN+rVV10 relaxation (9 atoms, 360 k-points, 2 steps): 5 s on 16 vCPUs (Intel Xeon).", "r²SCAN+rVV10 single point with band energies (9 atoms, 90 k-points, bands at 153 k-points): 4 s on 16 vCPUs (Intel Xeon).", "r²SCAN+rVV10 single point with band energies (9 atoms, 90 k-points, bands at 5 k-points): 16 s on 4 vCPUs (Intel Xeon).", "r²SCAN+rVV10+SOC single point with band energies (9 atoms, 60 k-points, bands at 10 k-points): 4 s on 16 vCPUs (Intel Xeon).", "Together these used 8.6 vCPU-minutes."]}}